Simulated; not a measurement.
{"formula": "NaIn2UI6", "space_group": "R3", "property": "electric field gradients and quadrupole couplings", "method": {"name": "r²SCAN+U (U = 1 eV on uranium)", "program": "dft", "known_error": "In our tests on 74 crystals, none a known magnet or with a U, 83 quadrupole couplings lay typically 10% from the measured ones, but small ones can be far off, and in four salts with nearly degenerate d orbitals Fe's Mössbauer splittings were mostly 1.6 to 3 times too large."}, "notes": ["The gradients are for atoms at rest. Vzz is the tensor's principal value of largest size. A coupling is the size of eQVzz/h, for the isotope's tabulated quadrupole moment Q (Stone, IAEA, INDC(NDS)-0833, 2021). A site's number counts its element's sites in the structure's order.", "Spin–orbit coupling is left out, which can move the gradients at and beside In, U and I. In our tests it moved some heavy elements' by next to nothing, and Bi's in Bi₂Se₃ by over half.", "The gradients are those of the magnetic state, whose order, uneven filling of the orbitals or slight distortion can give a site a gradient or an asymmetry that the structure's symmetry forbids. Where it makes a site's atoms differ, the largest is given. An NQR line leaves out the hyperfine field of that order, which would split it.", "The remaining notes are on the crystal's structure and ground state.", "The ground state's moments on uranium are the spins alone, without the orbital moments that spin–orbit coupling brings. The real moments on uranium, and their order, may be quite different, or they may vanish.", "In our tests on UO₂, CeO₂ and CeF₃, the gap in r²SCAN+U was about 1 to 3 eV too narrow (against the measured gaps in Chen and Kaltsoyannis, J. Phys. Chem. C 126, 11426, 2022; Lukens et al., Chemical Science, 2023; and Itoh et al., Journal of Luminescence, 2009).", "With spin–orbit coupling a gap in r²SCAN+U is usually too narrow, so it needn't be nearer the real one than the gap without.", "r²SCAN+U can choose the wrong magnetic order, or give one to a crystal that really has none."], "caution": "The crystal's structure or ground state is in some doubt; see the notes after the results.", "structure": {"cell": {"a": 8.522, "c": 21.516}, "sites": [["Na", "3a", 0, 0, 0], ["In", "3a", 0, 0, 0.2027], ["In", "3a", 0, 0, 0.7084], ["U", "3a", 0, 0, 0.5051], ["I", "9b", 0.0065, 0.6063, 0.761], ["I", "9b", 0.0223, 0.3979, 0.2625]], "relaxed_in": "r²SCAN+U (U = 1 eV on uranium)", "starting_structure": "a calculated one from the Alexandria database"}, "values": {"sites": {"Na": {"Vzz_1e21_V_per_m2": 0.103, "asymmetry": 0.0, "isotope": "23Na", "quadrupole_coupling_size_MHz": 0.258, "highest_NQR_line_MHz": 0.129}, "In1": {"Vzz_1e21_V_per_m2": 0.076, "asymmetry": 0.0, "isotope": "115In", "quadrupole_coupling_size_MHz": 1.41, "highest_NQR_line_MHz": 0.235}, "In2": {"Vzz_1e21_V_per_m2": -0.095, "asymmetry": 0.0, "isotope": "115In", "quadrupole_coupling_size_MHz": 1.77, "highest_NQR_line_MHz": 0.295}, "U": {"Vzz_1e21_V_per_m2": null}, "I1": {"Vzz_1e21_V_per_m2": -10.3, "asymmetry": 0.67, "Vzz_axis": "at 90° to its shortest bond (to U)", "isotope": "127I", "quadrupole_coupling_size_MHz": 171, "highest_NQR_line_MHz": 47.8}, "I2": {"Vzz_1e21_V_per_m2": -10.1, "asymmetry": 0.59, "Vzz_axis": "at 79° to its shortest bond (to U)", "isotope": "127I", "quadrupole_coupling_size_MHz": 169, "highest_NQR_line_MHz": 47.7}}}, "ground_state": {"method": "r²SCAN+U", "program": "dft", "energy_above_hull_meV_per_atom": 28, "magnetic_order": "ferromagnetic", "kind_of_order_is_decided_in_this_method": false}, "notes_on_the_results": {"notes": ["In 10²¹ V/m², Vzz comes out as +1.55 (asymmetry 0.00) at U. That isn't given as a value, since the f shell may be partly filled, and this calculation can't be relied on for which of its orbitals are filled.", "By Löwdin's projections, I1's p orbital along the axis of Vzz holds 1.85 electrons, and the two across it 1.75 each on average; I2's p orbital along the axis of Vzz holds 1.84 electrons, and the two across it 1.75 each on average. These counts move charge from anions to cations, so they compare only between sites with like neighbours, and to about 0.03 electron. In our tests an imbalance of under 0.2 electron followed the gradient poorly.", "The remaining notes are on the crystal's structure and ground state.", "The magnetic order is undecided, since the lowest states are too close to rank with confidence. The spins lie 8.5 Å or more apart and hardly couple, so they would be paramagnetic at all but the lowest temperatures.", "The gap depends on the order: in r²SCAN+U and on the same k-points, another state, with opposed spins and no net moment, has a gap that is 0.10 eV wider.", "The electrons with a U may settle in several states, and this is the lowest that a search found in this cell."]}, "run_times": {"this_property": ["r²SCAN+U single point with electric field gradients (10 atoms, 98 k-points, spin-polarised): 56 s on 16 vCPUs (Intel Xeon).", "r²SCAN+U single point (10 atoms, 98 k-points, spin-polarised): 71 s on 16 vCPUs (Intel Xeon).", "Together these used 34 vCPU-minutes."]}}